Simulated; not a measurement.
{"formula": "Ba3CuTi2O8", "space_group": "C2/m", "property": "magnetic ground state among collinear orders", "method": {"name": "r²SCAN", "program": "dft", "known_error": "On insulators without a U in our tests, it told rightly whether a magnet has a net moment or is an antiferromagnet in 124 of 135, missed measured ordered moments by 0.4 μB on average, and gave an order to 9 of 22 that really have none. Its competing phases and elements may have used any of our builds. Put on one zero, their energies agreed within 0.13 meV per atom in nine of ten, but about one magnetic run in fifty ended in another state."}, "notes": ["The moments are spins alone, and a site's is that within a sphere whose radius is about 0.4 of its atom's shortest bond.", "A label such as O1 counts that element's sites, in the structure's order."], "caution": "Some of these results are doubtful; see the notes after them.", "structure": {"cell": {"a": 9.805, "b": 5.928, "c": 7.457, "beta": 92.57}, "sites": [["Ba", "2a", 0, 0, 0], ["Ba", "4i", 0.3351, 0, 0.3501], ["Cu", "2c", 0, 0, 0.5], ["Ti", "4i", 0.3267, 0, 0.7798], ["O", "4i", 0.1576, 0, 0.6624], ["O", "4i", 0.3166, 0, 0.0167], ["O", "8j", 0.086, 0.2561, 0.309]], "relaxed_in": "r²SCAN", "starting_structure": "a calculated one from the Alexandria database"}, "values": {"magnetic_order": "ferromagnetic", "kind_of_order_is_decided_in_this_method": false, "net_moment_μB_per_formula_unit": 1.0, "magnetisation_T": 0.054, "site_moments_μB": {"Cu": 0.7, "O1": 0.06}, "list_of_orders_from_another_structure_or_filling": [{"order": "parallel spins", "energy_meV_per_magnetic_atom": 0}, {"order": "spins opposed in none of the Cu–Cu pairs at 5.73 Å and all at 7.46 Å", "energy_meV_per_magnetic_atom": 0.0}, {"order": "spins opposed in half of the Cu–Cu pairs at 5.73 Å and none at 7.46 Å", "energy_meV_per_magnetic_atom": 0.4}, {"order": "spins opposed in all of the Cu–Cu pairs at 5.73 Å and all at 7.46 Å", "energy_meV_per_magnetic_atom": 0.5}]}, "ground_state": {"method": "r²SCAN", "program": "dft", "energy_above_hull_meV_per_atom": 76}, "notes_on_the_results": {"notes": ["By their coarse meshes of k-points, the list's energies can be several meV off.", "The runs in the list of orders had another structure, spin state or filling of the orbitals than the ground state, so their energies don't measure the coupling of its spins.", "The lowest orders that were compared lie within 1 meV per magnetic atom of each other, so in this method the crystal would order only below about 10 K, if at all, unless other pairs of spins couple more strongly.", "The crystal's relaxation began in space group P-3m1 with 14 atoms in the primitive cell, and didn't keep that symmetry.", "The magnetic order is undecided, since the lowest states are too close to rank with confidence. One of them has opposed spins and no net moment, and the values are for another.", "This is the lowest state found from 21 collinear starts. The list's distances and energies, per Cu, are from rougher runs with fewer k-points, on one structure close to the final one. With the two compared states relaxed and with the full k-points, the best other state lies within 0.1 meV per Cu of it. The list leaves out further states, from +0.5 up.", "The starting structure's symmetry leaves electrons in a partly filled degenerate level, so strains that split it were tried too, and led to this state.", "Parallel spins gain 367 meV per Cu on leaving the crystal's symmetry, under which the electrons share a degenerate level's orbitals equally. That comes from filling some of those orbitals rather than others, together with the distortion, and mostly from the filling if the atoms hardly move.", "Without a U, the gap in r²SCAN of a compound with moments on an open d shell can be several times too narrow."]}}